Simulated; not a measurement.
{"formula": "AgSCN", "space_group": "C2/c", "property": "lattice thermal conductivity", "of": {"temperature_K": 600}, "method": {"name": "the phonons' Boltzmann equation with three-phonon, four-phonon and isotope scattering, and wave-like tunnelling between branches, on forces from r²SCAN", "program": "The DFT code, phono3py 4.13 and FourPhonon 1.3, with our own scripts for the force constants", "known_error": "In our tests near 300 K, some in PBEsol, crystals that were too anharmonic for this method or had imaginary modes came out at 0.3 to 4 times the measured value."}, "notes": ["Wavevectors q are in the reciprocal axes of the conventional cell.", "The remaining notes are on the crystal's structure and ground state.", "r²SCAN puts Cu's and Ag's filled d levels too high, so such a compound's gap is typically 0.6 to 1.1 eV too narrow, and can close."], "caution": "Some of these results are doubtful; see the notes after them.", "structure": {"cell": {"a": 8.723, "b": 8.075, "c": 8.14, "beta": 94.03}, "sites": [["Ag", "8f", 0.0957, 0.1427, 0.0996], ["C", "8f", 0.1425, 0.3934, 0.6106], ["N", "8f", 0.0572, 0.2977, 0.548], ["S", "8f", 0.2392, 0.0311, 0.802]], "relaxed_in": "r²SCAN", "starting_structure": "a measured one from the Crystallography Open Database"}, "values": {"conductivity_W_per_m_K": null}, "ground_state": {"method": "r²SCAN", "program": "dft", "energy_above_hull_meV_per_atom": 268, "magnetic_order": "none"}, "notes_on_the_results": {"notes": ["The conductivity isn't settled, since at 600 K the calculated widths of its phonons are on average 70.4% of their frequencies, counting none as over 100%, and we trust this perturbation theory only up to 8%. Without four-phonon scattering, whose calculated rates are unsure once they are so high, the mean width would be 14.9%. The fitted force constants give no imaginary phonon.", "The solution itself came to 0.99 W/(m K), as a mean over directions. That and the figures below may be far off, and count as no values. In our tests, crystals that were too anharmonic mostly came out at 0.4 to 0.9 times their measured conductivities, but CuI at 4 times. The force constants were fitted to the forces in 86 randomly displaced supercells, with Born charges found by perturbation theory with r²SCAN.", "By direction, the solution came to 1.06 W/(m K) along a, 1.22 along b and 0.59 along c, and its principal values are 0.12, 1.22 and 1.63. The lowest lies 34° from c.", "The heat capacity is 2.05 MJ/(m³ K). In displacements as large as classical thermal motion's, the cubic forces are 26% of the harmonic ones. The strongest bonds set that figure, which says little of a loosely held atom. Over all the modes, most of which carry little heat, the phonons' widths are on average 70.4% of their frequencies, and would be 14.9% without four-phonon scattering. Four-phonon collisions make 68% of the scattering of those that carry the heat.", "Half of the heat is carried by phonons below 29 cm⁻¹, and nine tenths below 185, in a spectrum that reaches 2194 and whose widest gap runs from 799 to 2176. Half is carried by free paths of over 0.31 nm, in modes that hold 1.3% of the heat capacity. Half is carried by phonons that are faster than 1.1 km/s, and half by those that live longer than 0.31 ps. These medians follow whichever modes still carry the heat, so more scattering can raise them. Those figures are of the mean over directions. In the worst one, half of the heat is carried by modes that hold 0.36% of the heat capacity, and the carriers' velocities have a median component that way of 0.75 km/s, and their lifetimes a median of 0.60 ps. In the best, those are 0.96%, 0.96 km/s and 0.28 ps.", "By frequency, in steps of 25 cm⁻¹ from zero, the shares of the heat are 43, 16, 15, 8, 3, 2, 2, 4 and 5%, with 2% above 225. By branch, counted from the lowest at each wavevector, the first 6 carry 24, 16, 6, 7, 5 and 1%, and the other 42 together 41%.", "These are the 8 modes with the largest shares of the heat on this mesh of 490 wavevectors, each with its number of equivalent wavevectors, its frequency, speed and lifetime, and their joint share: branch 1 at q = (1/5, 0, 0), ×2, 10 cm⁻¹, 1.7 km/s, 3.5 ps, 4.1%; branch 1 at q = (0, 0, 1/7), ×2, 10 cm⁻¹, 2.0 km/s, 2.6 ps, 3.2%; branch 4 at q = (0, 1/7, 1/7), ×4, 27 cm⁻¹, 2.8 km/s, 0.66 ps, 2.8%; branch 2 at q = (1/5, 0, −1/7), ×2, 13 cm⁻¹, 2.0 km/s, 2.1 ps, 2.8%; branch 1 at q = (0, 1/7, 0), ×2, 7 cm⁻¹, 1.1 km/s, 6.5 ps, 2.6%; branch 1 at q = (1/5, 1/7, 0), ×4, 10 cm⁻¹, 1.1 km/s, 3.1 ps, 2.4%; branch 2 at q = (1/5, 1/7, 0), ×4, 14 cm⁻¹, 1.4 km/s, 1.8 ps, 2.1%; branch 3 at q = (0, 0, 1/7), ×2, 19 cm⁻¹, 3.4 km/s, 0.57 ps, 1.9%. The modes nearest Γ also stand for the longer waves that the mesh misses, so their shares, and those of the lowest frequencies, depend on the mesh. The four-phonon rates are sampled at random, so the lifetime and share of a mode that is scattered mostly that way can be far off.", "It would be 13% higher without four-phonon scattering, the same with one isotope of each element, and the same by relaxation times. Tunnelling between modes gives 97% of it, or 0.96 W/(m K), which is left out of the shares of the heat above. In grains of 100 nm, whose walls scatter every phonon, it is 0.99 W/(m K), or 100% as much. That includes 0.96 W/(m K) of tunnelling, which was calculated again with the walls' scattering added to the modes' widths. Of the heat in those grains, tunnelling aside, half is carried below 30 cm⁻¹ and nine tenths below 186, and the lowest three branches carry 45%. With tunnelling, the conductivity within such a grain is 1.06 W/(m K) along a, 1.22 along b and 0.59 along c. Tunnelling isn't calculated again for the mean values without four-phonon scattering and with one isotope of each element, but is held at 0.96 W/(m K).", "By the fitted force constants, the lowest optical mode at Γ is 23 cm⁻¹, with 99% of its kinetic energy on Ag; and the lowest mode of the waves that double the cell, at the zone-boundary point q = (1, 0, 0), is 18 cm⁻¹, with 99% of its kinetic energy on Ag. Under 40 cm⁻¹ the fit can be off by tens of cm⁻¹, and can hide a weak instability. A mode can be low because its atoms are heavy, so these shares needn't show which atom is held most loosely.", "At 600 K its phonons are strongly damped. Heat then also shifts their frequencies, which is left out, and can change the value by a third or more. The widths and the four-phonon share may be too high, and the conductivity too low, since the crystal has stiff bonds, with phonons up to 2194 cm⁻¹, and where such bonds swing, as in a molecular ion, this method can overstate four-phonon scattering.", "A separate calculation of its harmonic spectrum, by frozen waves, found no imaginary mode at its own wavevectors."]}, "run_times": {"this_property": ["Drawing of randomly displaced supercells: 2 s on 4 vCPUs (Intel Xeon).", "r²SCAN single point, 34 runs: from 8 s (64 atoms, 2 k-points) to 59 s (80 atoms, 2×2×2 k-mesh) on 4 vCPUs, summing to 14 min.", "r²SCAN single point, 55 runs: from 6 s (64 atoms, 4 k-points) to 18 s (80 atoms, 4 k-points) on 16 vCPUs (AMD EPYC), summing to 11 min.", "r²SCAN single point (64 atoms, 2×2×2 k-mesh): 3 s on one H100 GPU.", "r²SCAN DFPT permittivity and Born charges with their ground state (16 atoms, 60 k-points, further k-points of its own for the field's response): 22 s on 16 vCPUs (AMD EPYC).", "phono3py and FourPhonon, phonon Boltzmann transport with three-phonon scattering and randomly sampled four-phonon processes, after a fit of force constants to given forces (16 atoms, 490 three-phonon q-points): 6.0 min on 16 vCPUs (Intel Xeon).", "Together these used 5.6 vCPU-hours and 3 s of an H100."]}}